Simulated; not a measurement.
{"formula": "Cu5Ga6", "space_group": "Immm", "property": "optical response and colour of a metal", "method": {"name": "r²SCAN", "program": "dft", "known_error": "In our tests on 21 metals, its reflectance near 633 nm missed the measured one by 4 percentage points in the median, but by 19 to 28 in copper, TiN and AuAl₂, and in an earlier test by 38 in VN."}, "notes": ["The spectrum is that of independent particles, without local fields or spin–orbit coupling. The free electrons' damping isn't calculated, but taken as 0.1 eV. The transitions between bands are smeared by 0.1 eV, and their lifetimes, which would smooth peaks and dips, are left out.", "A reflectance is a flat surface's at normal incidence, and the colour is that of its mirror reflection in daylight. They and ε are means over polarisations. The film is free-standing and has that mean ε, and the sunlight is AM1.5G. The sphere is far smaller than the wavelength, and a value for a range is a mean over photon energy.", "r²SCAN puts the filled d bands of Cu too high, so any transitions from them begin too low, in a true metal by some tenths of an eV.", "The lowest plasmon is taken as the first energy at which ε₁ rises through zero with an ε₂ under 2, or under 5 if that zero is sharp. The strongest peak of energy loss can lie far higher. Over 8 eV ε₁ often grazes zero, so the plasmon can be many eV wide, and another zero could have counted. Its energy hasn't been tested against measurement."], "values": {"unscreened_plasma_energy_of_free_electrons_eV": 7.36, "least_unscreened_plasma_energy_over_polarisations_eV": 6.59, "polarisation_of_plasmon_and_onset": "along c", "lowest_plasmon_eV": 14.1, "interband_onset_eV": null, "reflectance_percent": {"450 nm": 80, "550 nm": 81, "633 nm": 79, "650 nm": 79}, "permittivity_at_633_nm": {"ε1": -30, "ε2": 31}, "interband_ε2": {"0.5 eV": 95, "0.75 eV": 61, "1 eV": 49, "1.25 eV": 56, "1.5 eV": 49, "2 eV": 29, "3 eV": 7.9, "5 eV": 7.2}, "plasmonic_quality_−ε1/ε2_at_633_nm": 0.98, "colour_CIELAB": {"L*": 92, "a*": -1, "b*": 0, "C*": 1}, "sunlight_absorbed_by_an_opaque_piece_percent": 20, "daylight_through_a_10_nm_film_percent": 13, "width_of_hyperbolic_range_eV": 0.0, "absorption_of_a_small_sphere_in_water_um2_per_um3": {"400 to 700 nm": 7.6, "700 to 1350 nm": 2.1}, "mean_interband_ε2_from_800_to_2500_nm": 58}, "structure": {"cell": {"a": 4.2, "b": 5.776, "c": 12.753}, "sites": [["Cu", "2a", 0, 0, 0], ["Cu", "4i", 0, 0, 0.3237], ["Cu", "4j", 0.5, 0, 0.164], ["Ga", "4h", 0, 0.2276, 0.5], ["Ga", "8l", 0, 0.2625, 0.1577]], "relaxed_in": "r²SCAN", "starting_structure": "a calculated one from the Alexandria database"}, "ground_state": {"method": "r²SCAN", "program": "dft", "energy_above_hull_meV_per_atom": 112, "magnetic_order": "none"}, "notes_on_the_results": {"notes": ["The free electrons' plasma energy is 7.36 eV (7.2 along a, 6.6 along b and 8.2 along c). The plasmon is given for light polarised along c, where the crystal conducts best. With the transitions between bands, the lowest plasmon lies at 14.10 eV, where that polarisation's ε₁ rises through zero and ε₂, with the free electrons' part, is 0.54.", "Up to 8 eV, the mean ε₂ of the transitions between bands has a local peak of 7.3 at 4.8 eV. For light polarised along c, the ε₂ of the transitions between bands is already over 1 at 0.3 eV, the lowest energy that is looked at, so no onset is given. A clear window, in which it stays under 1 just above the plasmon, is looked for only where the plasmon lies under 5 eV.", "At 633 nm, depending on the polarisation, it reflects 78% along a, 78% along b and 82% along c, a contrast of 4 points.", "The absorption of a small sphere of it in water has no strong, clear peak between 0.5 and 5 eV, but rises to 74 μm² per μm³ by 5 eV. The sphere's plasmon needs ε₁ near −3.5 and a small ε₂."]}, "run_times": {"this_property": ["r²SCAN single point with independent-particle optics (11 atoms, 432 k-points, 139 bands, k·p interpolation between the k-points): 2.5 min on 4 vCPUs (AMD EPYC)."]}}